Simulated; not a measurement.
{"property": "adsorption energy", "adsorbate": "imidazole", "adsorbate_name": "imidazole", "adsorbate_formula": "C3H4N2", "surface": "Mo(110), with half a layer of O in threefold hollows (2×1)", "series": ["Adsorption of aromatic rings on Mo(110), with half a layer of O in threefold hollows (2×1), changing the ring", "Adsorption of imidazole on metals with adsorbed O, changing the metal, with its usual cover of O", "Adsorption of imidazole on the metals, nitrides and oxides that meet in selective deposition, changing the surface"], "definition": "The energy of the slab with one adsorbate, less those of the relaxed clean slab and the free adsorbate, so that a negative one means binding. It has no zero-point, thermal or spin–orbit term.", "method": "Plane-wave PAW DFT, with a dipole correction and Gaussian smearing of 0.2 eV, extrapolated to none. r²SCAN+rVV10 relaxed the slabs at a cutoff of 570 eV with a Γ-centred 3×3 mesh. rev-vdW-DF2 and vdW-DF2 each relaxed the lowest structure and its references again, with no search of its own (so a looser form may be lower in it) and with the slab scaled to its own lattice, at 510 eV (570 for vdW-DF2). The free adsorbate is in a box, at Γ with 0.01 eV of smearing, relaxed from a conformer that the learned potential OrbMol chose. The DFT code's cutoffs are the middle of a smooth edge, and its single points have its search for lower electronic states. The slab's runs have no spin.", "slab": "The slab was cut from the bulk crystal, with 4 atomic layers. The lowest 2 are held at the bulk's places. Its cell has 64 Mo and 8 O, and one adsorbate on one side, which is 0.89 per nm².", "search": "The learned potential PET-MAD with D3 and another learned potential proposed poses from 240 starts and 48 further moves. DFT took a few steps in 13 trials, and went on to relax 7. The search was for the whole molecule, and didn't look for its reactions, whose products may lie much lower. Starts were put in contact, so a barrier may lie between the gas and a structure here.", "known_errors": "This sort of face wasn't checked against measurements. On others r²SCAN+rVV10 mostly bound small adsorbates too strongly, with mean errors of 23% for atoms, radicals and CO on bare metals, 31% for other molecules there and 41% on bare conducting compounds. Against the RPA on its own structures, on Cu, Ru, Mo and TiN, r²SCAN+rVV10 bound molecules more strongly by 0.42 eV on average (44%, in 38 cases), and atoms and radicals by 0.45 eV (12%, in 17). rev-vdW-DF2 did so by 21% and 13%. In 70 random cases, two searches that were at least as thorough as this one differed by over 0.05 eV in five (by up to 1.2 eV, or about 50%), and in a sixth only one of them found a minimum with the molecule whole. So a lower structure is missed in a few per cent or more. In 25 cases, 1.3 to 2 times the area moved the energy by 0.02 eV on average (1%), and 0.19 at most. On ten metallic faces two more held layers moved CO's and O's energies by 0.06 eV on average (2%), and by 0.13 at most.", "notes": ["The pattern of O is borrowed from W(110)."], "adsorption_energy_eV": {"r²SCAN+rVV10": -1.44, "rev-vdW-DF2": -1.28, "vdW-DF2": -0.94}, "agreement": "The 3 functionals agree on the sign. They span 0.50 eV, or 35% of r²SCAN+rVV10's value.", "lower_product_from_another_start": {"about": "So in r²SCAN+rVV10 the whole adsorbate is at best metastable. The barrier to this wasn't calculated and may be high, and other products may lie lower.", "binding": "It is split into C3H3N2 (bonded to the surface's Mo) and H (bonded to the surface's Mo). Within the adsorbate 1 C–H bond opened.", "energy_from_the_same_zero_eV": {"r²SCAN+rVV10": -2.15, "rev-vdW-DF2": -1.92, "vdW-DF2": -1.12}}, "log10_of_the_desorption_rate_per_s": {"about": "Only an estimate, which takes the binding energy for the barrier. Its prefactor of 1e16 per second is assumed, and could be off by two or three powers of ten. Each 0.1 eV of error in the energy is about another, and r²SCAN+rVV10 mostly binds too strongly, so the true rate is probably higher, and may lie outside the range. A reaction may come first.", "150 °C": {"r²SCAN+rVV10": -1, "range_over_the_functionals": [-1, 5]}, "300 °C": {"r²SCAN+rVV10": 3, "range_over_the_functionals": [3, 8]}}, "in_r²SCAN+rVV10": {"geometry": {"about": "A bond here is a distance within 0.4 Å of the sum of two covalent radii, or 0.3 Å with H.", "binding": "1 of its N is bonded to 2 Mo of the surface.", "bonds_to_the_surface": {"adsorbate N (which had bonds to 2 C) to surface Mo (which had 2 O among its neighbours)": {"ang": [2.3], "bond_index_ICOBI": [0.3]}, "adsorbate N (which had bonds to 2 C) to surface Mo (which had 1 O among its neighbours)": {"ang": [2.5], "bond_index_ICOBI": [0.14]}}, "height_of_its_lowest_N_over_the_outermost_O_ang": 0.93, "its_most_changed_bonds_free_and_adsorbed_ang": {"C–N": [[1.311, 1.339], [1.361, 1.343], [1.372, 1.387], [1.374, 1.374]], "C–C": [[1.368, 1.358]]}, "angles_free_and_adsorbed_deg": {"at its bonded N": [[105.4], [105.9]]}, "largest_move_in_the_slab_but_for_H_ang": {"Mo": 0.11}, "shortest_distance_to_its_periodic_images_ang": 6.72}, "parts_of_the_energy_eV": {"straining_the_slab": 0.15, "straining_the_adsorbate": 0.07, "joining_the_two_in_those_shapes": -1.66}, "rVV10's_term_within_the_whole_eV": -0.45, "bader_charges_e": {"net_on_the_adsorbate's_atoms": 0.08, "at_its_closest_bonds_before_and_after": {"surface Mo (which had 2 O among its neighbours)": [0.62, 0.8], "adsorbate N (which had bonds to 2 C)": [-1.19, -1.28], "surface Mo (which had 1 O among its neighbours)": [0.37, 0.48]}}, "dipole_of_the_free_adsorbate_debye": 3.76, "work_function_clean_and_covered_eV": [5.17, 3.49], "d_band_centre_of_the_clean_site_from_the_fermi_level_eV": {"Mo": -0.29}, "other_relaxed_structures": [{"binding": "1 of its N is bonded to 1 Mo of the surface.", "closest_bonds": ["adsorbate N (which had bonds to 2 C) to surface Mo (which had 1 O among its neighbours), 2.27 Å"], "energy_from_the_same_zero_eV": -1.44}, {"binding": "1 of its N is bonded to 1 Mo of the surface.", "closest_bonds": ["adsorbate N (which had bonds to 2 C) to surface Mo (which had 1 O among its neighbours), 2.27 Å"], "energy_from_the_same_zero_eV": -1.39}, {"binding": "Its C is near enough to the surface's Mo for a long or partial bond.", "closest_bonds": ["adsorbate C (which had bonds to 1 C, 1 H and 1 N) to surface Mo (which had 1 O among its neighbours), 2.87 Å"], "energy_from_the_same_zero_eV": -0.94}], "structure": {"about": "In Å, from the slab's nearest atom, with z along the outward normal.", "cell_ang": [[10.891, 0.0, 0.0], [-3.63, 10.268, 0.0], [0.0, 0.0, 29.0]], "adsorbate": ["C 1.37 1.36 2.69", "C 2.18 1.11 3.75", "N 2.48 -0.23 3.69", "C 1.86 -0.76 2.61", "N 1.19 0.19 1.96", "H 0.90 2.28 2.40", "H 2.58 1.75 4.51", "H 3.10 -0.74 4.29", "H 1.87 -1.81 2.38"], "nearest_atoms_of_the_slab": ["Mo 0.00 0.00 0.00", "Mo 2.57 0.05 -0.12", "Mo 1.66 2.70 -0.21", "O -0.58 -1.73 1.03", "Mo 0.84 -2.61 -0.14", "O 3.09 3.49 1.01", "O -1.49 0.94 1.04", "O 4.02 0.92 1.04", "Mo 3.47 -2.48 -0.18", "Mo -0.95 2.54 -0.12", "O 0.35 -4.23 1.01", "O 4.89 -1.65 1.03", "O -2.37 3.49 1.01"]}}, "as_the_other_functionals_relaxed_it": {"rev-vdW-DF2": {"lattice_longer_by_percent": 0.1, "bond_from_its_N_to_Mo_ang": 2.3}, "vdW-DF2": {"lattice_longer_by_percent": 2.7, "binding": "1 of its N is bonded to 1 Mo of the surface.", "bond_from_its_N_to_Mo_ang": 2.43}}, "orbital_levels_from_the_vacuum_eV": {"about": "An empty level within 1.2 eV of the vacuum is left out.", "r²SCAN+rVV10": {"free_adsorbate": {"highest_filled": -5.85}}}, "runs_below": "They are those on the slab with its adsorbate, and any that ran out of memory. The references' had like inputs, and are left out with their warnings. The first steps were stopped after six on purpose, which the DFT code can call a failure.", "run_times": ["relaxations with a learned potential, and not DFT (81 atoms): 47 s on one shared H100.", "search for poses with the learned potential PET-MAD-S 1.6.0 and D3 (81 atoms): 828 s on 16 vCPUs (AMD EPYC).", "r²SCAN+rVV10 first steps from several poses in the DFT code, 4 runs (81 atoms): 1,215 to 2,355 s each on 8 vCPUs (AMD EPYC).", "r²SCAN+rVV10 relaxation, 7 runs (81 atoms): 555 to 2,273 s each on 8 vCPUs (AMD EPYC).", "r²SCAN+rVV10 single point, 8 runs (81 atoms): 169 to 442 s each on 16 vCPUs (AMD EPYC).", "run in the DFT code that needed more memory, 3 runs: 125 to 353 s each on 8 vCPUs (AMD EPYC).", "rev-vdW-DF2 relaxation, 2 runs (81 atoms): 463 to 531 s each on 8 vCPUs (AMD EPYC).", "rev-vdW-DF2 single point, 2 runs (81 atoms): 70 to 90 s each on 16 vCPUs (AMD EPYC).", "vdW-DF2 relaxation, 2 runs (81 atoms): 372 to 984 s each on 16 vCPUs (AMD EPYC).", "vdW-DF2 single point, 2 runs (81 atoms): 110 to 112 s each on 16 vCPUs (AMD EPYC)."]}